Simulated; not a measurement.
{"formula": "Ca3MgAg3", "space_group": "C2/m", "property": "electric field gradients and quadrupole couplings", "method": {"name": "r²SCAN", "program": "dft", "known_error": "In our tests on 74 crystals, 83 quadrupole couplings of various elements lay typically 10% from the measured ones, and within 25% four times in five, though small ones can be far off."}, "caution": "Some of these results are doubtful; see the notes after them.", "structure": {"cell": {"a": 11.844, "b": 4.406, "c": 15.095, "beta": 110.25}, "sites": [["Ca", "4i", 0.0124, 0, 0.3755], ["Ca", "4i", 0.1079, 0, 0.9233], ["Ca", "4i", 0.2381, 0, 0.2265], ["Mg", "4i", 0.2655, 0, 0.589], ["Ag", "4i", 0.3776, 0, 0.4526], ["Ag", "4i", 0.3917, 0, 0.9238], ["Ag", "4i", 0.4662, 0, 0.7663]], "relaxed_in": "r²SCAN", "starting_structure": "a calculated one from the Alexandria database"}, "values": {"sites": null}, "ground_state": {"method": "r²SCAN", "program": "dft", "energy_above_hull_meV_per_atom": 28, "magnetic_order": "none"}, "notes_on_the_results": {"notes": ["The gradients are for atoms at rest. Vzz is the tensor's principal value of largest size, in 10²¹ V/m², and η its asymmetry. C_Q is the size of eQVzz/h, for ²⁵Mg, which has spin 5/2 and Q = +199 mb (Stone, IAEA, INDC(NDS)-0833, 2021). A site's number counts its element's sites in the structure's order. None is given as a value, since a gradient at Mg didn't settle.", "The gradient at Mg didn't settle, since its Vzz of about +0.13 changes by 0.10 on a coarser mesh of k-points.", "Vzz at other sites: Ca1 +1.71, Ca2 +0.44, Ca3 −0.84, Ag1 −5.93, Ag2 +5.17, Ag3 +4.44.", "At another element's site that isn't called unsure, a coarser mesh of k-points may change the gradient by up to a quarter, or by 0.04 × 10²¹ V/m² where it is small."]}, "run_times": {"this_property": ["r²SCAN single point with electric field gradients, 2 runs (14 atoms): 14 s (288 k-points) and 35 s (540 k-points) on 16 vCPUs (AMD EPYC)."]}}